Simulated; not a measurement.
{"formula": "C18H11O7PRe2", "space_group": "P-1", "property": "electric field gradients and quadrupole couplings", "method": {"name": "r²SCAN+rVV10", "program": "dft", "known_error": "In our tests on 74 crystals, 83 quadrupole couplings of various elements lay typically 10% from the measured ones, and within 25% four times in five, though small ones can be far off."}, "notes": ["The gradients are for atoms at rest. Vzz is the tensor's principal value of largest size. A coupling is the size of eQVzz/h, for the isotope's tabulated quadrupole moment Q (Stone, IAEA, INDC(NDS)-0833, 2021). A site's number counts its element's sites in the structure's order. The gradients are calculated with harder PAW data than usual, which can change the gradients at elements other than Re by about a tenth.", "Spin–orbit coupling is left out, which can move the gradients at and beside Re. In our tests it moved some heavy elements' by next to nothing, and Bi's in Bi₂Se₃ by over half.", "Our tests had no ²H. Where water or a CH₃, NH₃ or NH₄ group turns, a measured coupling is an average, and can be far smaller.", "The remaining notes are on the crystal's structure and ground state.", "In a crystal of molecules, the gap in r²SCAN+rVV10 was typically 35 to 45% narrower than by G₀W₀ in our tests."], "caution": "Some of these results are doubtful; see the notes after them.", "structure": {"cell": {"a": 9.365, "b": 9.905, "c": 11.211, "alpha": 103.48, "beta": 92.93, "gamma": 108.27}, "sites": [["Re", "2i", 0.1718, 0.2916, 0.35], ["Re", "2i", 0.2519, 0.469, 0.156], ["H", "2i", 0.0183, 0.9143, 0.8859], ["H", "2i", 0.0386, 0.9634, 0.2852], ["H", "2i", 0.2574, 0.0027, 0.4605], ["H", "2i", 0.291, 0.2728, 0.8746], ["H", "2i", 0.318, 0.9399, 0.0528], ["H", "2i", 0.3094, 0.1153, 0.6741], ["H", "2i", 0.3329, 0.7815, 0.8522], ["H", "2i", 0.3272, 0.8672, 0.662], ["H", "2i", 0.3991, 0.9776, 0.3689], ["H", "2i", 0.432, 0.1499, 0.476], ["H", "2i", 0.4822, 0.2814, 0.291], ["C", "2i", 0.0046, 0.365, 0.3446], ["C", "2i", 0.0443, 0.3725, 0.065], ["C", "2i", 0.094, 0.1135, 0.1629], ["C", "2i", 0.1139, 0.2277, 0.4945], ["C", "2i", 0.1233, 0.0474, 0.2559], ["C", "2i", 0.1994, 0.6382, 0.2417], ["C", "2i", 0.2802, 0.1074, 0.3119], ["C", "2i", 0.3, 0.4788, 0.4536], ["C", "2i", 0.304, 0.117, 0.9765], ["C", "2i", 0.3022, 0.1659, 0.8697], ["C", "2i", 0.3169, 0.9788, 0.9701], ["C", "2i", 0.3234, 0.5428, 0.0197], ["C", "2i", 0.3122, 0.0768, 0.7567], ["C", "2i", 0.3456, 0.0572, 0.4111], ["C", "2i", 0.3258, 0.8896, 0.857], ["C", "2i", 0.3228, 0.9384, 0.7504], ["C", "2i", 0.3642, 0.2179, 0.2582], ["C", "2i", 0.4603, 0.5503, 0.2479], ["P", "2i", 0.2654, 0.224, 0.1193], ["O", "2i", 0.0741, 0.6851, 0.9912], ["O", "2i", 0.0812, 0.1887, 0.5816], ["O", "2i", 0.0964, 0.592, 0.6584], ["O", "2i", 0.162, 0.7339, 0.2928], ["O", "2i", 0.3678, 0.5895, 0.9381], ["O", "2i", 0.379, 0.591, 0.5155], ["O", "2i", 0.4198, 0.4022, 0.6981]], "relaxed_in": "r²SCAN+rVV10", "starting_structure": "a measured one from the Crystallography Open Database"}, "values": {"sites": {"Re1": {"Vzz_1e21_V_per_m2": 8.68, "asymmetry": 0.93, "Vzz_axis": "at 60° to its shortest bond (to C)", "isotope": "187Re", "quadrupole_coupling_size_MHz": 407, "highest_NQR_line_MHz": 109}, "Re2": {"Vzz_1e21_V_per_m2": 19.1, "asymmetry": 0.24, "Vzz_axis": "towards a neighbouring C", "isotope": "187Re", "quadrupole_coupling_size_MHz": 896, "highest_NQR_line_MHz": 266}, "H1": {"Vzz_1e21_V_per_m2": 2.8, "asymmetry": 0.06, "isotope": "2H", "quadrupole_coupling_size_MHz": 0.194, "highest_NQR_line_MHz": 0.148}, "H2": {"Vzz_1e21_V_per_m2": 2.75, "asymmetry": 0.05, "isotope": "2H", "quadrupole_coupling_size_MHz": 0.19, "highest_NQR_line_MHz": 0.145}, "H3": {"Vzz_1e21_V_per_m2": 2.71, "asymmetry": 0.04, "isotope": "2H", "quadrupole_coupling_size_MHz": 0.187, "highest_NQR_line_MHz": 0.143}, "H4": {"Vzz_1e21_V_per_m2": 2.75, "asymmetry": 0.06, "isotope": "2H", "quadrupole_coupling_size_MHz": 0.19, "highest_NQR_line_MHz": 0.145}, "H5": {"Vzz_1e21_V_per_m2": 2.76, "asymmetry": 0.07, "isotope": "2H", "quadrupole_coupling_size_MHz": 0.191, "highest_NQR_line_MHz": 0.146}, "H6": {"Vzz_1e21_V_per_m2": 2.8, "asymmetry": 0.06, "isotope": "2H", "quadrupole_coupling_size_MHz": 0.194, "highest_NQR_line_MHz": 0.148}, "H7": {"Vzz_1e21_V_per_m2": 2.75, "asymmetry": 0.06, "isotope": "2H", "quadrupole_coupling_size_MHz": 0.19, "highest_NQR_line_MHz": 0.145}, "H8": {"Vzz_1e21_V_per_m2": 2.76, "asymmetry": 0.05, "isotope": "2H", "quadrupole_coupling_size_MHz": 0.191, "highest_NQR_line_MHz": 0.146}, "H9": {"Vzz_1e21_V_per_m2": 2.69, "asymmetry": 0.03, "isotope": "2H", "quadrupole_coupling_size_MHz": 0.186, "highest_NQR_line_MHz": 0.141}, "H10": {"Vzz_1e21_V_per_m2": 2.69, "asymmetry": 0.03, "isotope": "2H", "quadrupole_coupling_size_MHz": 0.186, "highest_NQR_line_MHz": 0.141}, "H11": {"Vzz_1e21_V_per_m2": 2.82, "asymmetry": 0.06, "isotope": "2H", "quadrupole_coupling_size_MHz": 0.195, "highest_NQR_line_MHz": 0.149}, "C1": {"Vzz_1e21_V_per_m2": -7.36, "asymmetry": 0.04}, "C2": {"Vzz_1e21_V_per_m2": -7.84, "asymmetry": 0.06}, "C3": {"Vzz_1e21_V_per_m2": 2.15, "asymmetry": 0.58}, "C4": {"Vzz_1e21_V_per_m2": -7.22, "asymmetry": 0.12}, "C5": {"Vzz_1e21_V_per_m2": 3.67, "asymmetry": 0.25}, "C6": {"Vzz_1e21_V_per_m2": -7.51, "asymmetry": 0.1}, "C7": {"Vzz_1e21_V_per_m2": 3.85, "asymmetry": 0.09}, "C8": {"Vzz_1e21_V_per_m2": -7.34, "asymmetry": 0.03}, "C9": {"Vzz_1e21_V_per_m2": 2.91, "asymmetry": 0.45}, "C10": {"Vzz_1e21_V_per_m2": 3.83, "asymmetry": 0.06}, "C11": {"Vzz_1e21_V_per_m2": 3.74, "asymmetry": 0.08}, "C12": {"Vzz_1e21_V_per_m2": -7.12, "asymmetry": 0.09}, "C13": {"Vzz_1e21_V_per_m2": 3.72, "asymmetry": 0.09}, "C14": {"Vzz_1e21_V_per_m2": 1.2, "asymmetry": 0.22}, "C15": {"Vzz_1e21_V_per_m2": 3.83, "asymmetry": 0.03}, "C16": {"Vzz_1e21_V_per_m2": 3.94, "asymmetry": 0.14}, "C17": {"Vzz_1e21_V_per_m2": 2.18, "asymmetry": 0.64}, "C18": {"Vzz_1e21_V_per_m2": -7.94, "asymmetry": 0.04}, "P": {"Vzz_1e21_V_per_m2": -7.6, "asymmetry": 0.34}, "O1": {"Vzz_1e21_V_per_m2": -1.43, "asymmetry": 0.91, "isotope": "17O", "quadrupole_coupling_size_MHz": 0.884, "highest_NQR_line_MHz": 0.237}, "O2": {"Vzz_1e21_V_per_m2": 1.5, "asymmetry": 0.86, "isotope": "17O", "quadrupole_coupling_size_MHz": 0.927, "highest_NQR_line_MHz": 0.251}, "O3": {"Vzz_1e21_V_per_m2": -0.79, "asymmetry": 0.75, "isotope": "17O", "quadrupole_coupling_size_MHz": 0.487, "highest_NQR_line_MHz": 0.134}, "O4": {"Vzz_1e21_V_per_m2": 1.23, "asymmetry": 0.47, "isotope": "17O", "quadrupole_coupling_size_MHz": 0.764, "highest_NQR_line_MHz": 0.22}, "O5": {"Vzz_1e21_V_per_m2": -1.01, "asymmetry": 0.08, "isotope": "17O", "quadrupole_coupling_size_MHz": 0.626, "highest_NQR_line_MHz": 0.187}, "O6": {"Vzz_1e21_V_per_m2": -0.76, "asymmetry": 0.71, "isotope": "17O", "quadrupole_coupling_size_MHz": 0.47, "highest_NQR_line_MHz": 0.131}, "O7": {"Vzz_1e21_V_per_m2": -1.46, "asymmetry": 0.77, "isotope": "17O", "quadrupole_coupling_size_MHz": 0.901, "highest_NQR_line_MHz": 0.248}}}, "ground_state": {"method": "r²SCAN+rVV10", "program": "dft", "energy_above_hull_meV_per_atom": 308, "magnetic_order": "none"}, "notes_on_the_results": {"notes": ["By Löwdin's projections, Re1's d orbitals hold 5.91 electrons, and dxy + dx²−y² − (dxz + dyz)/2 − dz² is +0.21, with z along the axis of Vzz; Re2's d orbitals hold 6.05 electrons, and dxy + dx²−y² − (dxz + dyz)/2 − dz² is −0.08, with z along the axis of Vzz. These counts move charge from anions to cations, so they compare only between sites with like neighbours, and to about 0.03 electron. A positive imbalance makes Vzz more positive, but uneven p orbitals, which aren't counted, often outweigh it.", "Where the asymmetry is near 1, Vzz's sign and axis say little.", "The remaining notes are on the crystal's structure and ground state.", "Its volume ends 8% smaller than in the measured structure from which it began. The calculation leaves out thermal and zero-point expansion."]}, "run_times": {"this_property": ["r²SCAN+rVV10 single point with electric field gradients (78 atoms, 48 k-points, 800 eV cutoff): 4.0 min on 16 vCPUs (Intel Xeon).", "r²SCAN+rVV10 single point (78 atoms, 48 k-points): 58 s on 16 vCPUs (AMD EPYC).", "Together these used 80 vCPU-minutes."]}}